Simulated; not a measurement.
{"formula": "CuAuGa2Te4", "space_group": "I-4", "property": "spin–orbit splittings at the band edges", "method": {"name": "r²SCAN with spin–orbit coupling", "program": "dft", "known_error": "In our tests on 11 semiconductors with no atom heavier than tellurium, r²SCAN's split-off energies were typically 5% under the measured ones (in Carrier and Wei, arXiv:cond-mat/0403409), while its gaps are usually too narrow, and its spin splittings have had only one test against measurement (Sakano et al., arXiv:1205.3005)."}, "notes": ["The bands, and so the gap, were made self-consistent with spin–orbit coupling, with no atom moved.", "The remaining notes are on the crystal's structure and ground state.", "The ground state's two gaps alone don't show whether spin–orbit coupling has inverted the bands.", "r²SCAN+rVV10 puts Cu's and Ag's filled d levels too high, so such a compound's gap is typically 0.6 to 1.1 eV too narrow, and can close.", "With spin–orbit coupling a gap in r²SCAN+rVV10 is usually too narrow, unless the bands are inverted, so it needn't be nearer the real one than the gap without."], "caution": "Some of these results are doubtful; see the notes after them.", "structure": {"cell": {"a": 6.107, "c": 12.09}, "sites": [["Cu", "2a", 0, 0, 0], ["Au", "2c", 0, 0.5, 0.25], ["Ga", "2b", 0, 0, 0.5], ["Ga", "2d", 0, 0.5, 0.75], ["Te", "8g", 0.2388, 0.2494, 0.8797]], "relaxed_in": "r²SCAN+rVV10", "starting_structure": "a calculated one from the Open Quantum Materials Database"}, "values": {"r²SCAN_gap_without_the_coupling_eV": 0.39, "r²SCAN_gap_with_the_coupling_eV": 0.2, "valence_top_at": "Γ", "conduction_bottom_at": "Γ", "valence_split_off_energy_eV": 0.54, "valence_spin_splitting_meV": 0, "valence_spin_splitting_coefficient_α_eV_Å": 0.14, "conduction_spin_splitting_meV": 0, "conduction_spin_splitting_coefficient_α_eV_Å": 0.51}, "ground_state": {"method": "r²SCAN+rVV10", "program": "dft", "energy_above_hull_meV_per_atom": 22, "magnetic_order": "none"}, "notes_on_the_results": {"notes": ["In so narrow a gap the coupling may have inverted the bands, which this calculation doesn't check.", "r²SCAN's gap with the coupling, 0.20 eV, is well under HSE06's with spin–orbit coupling, 0.66, which can make the spin splittings many times too large.", "Without the coupling, the valence edge at Γ has three levels within 32 meV. With it, the second pair of levels there lies 19 meV lower than the first, and the third 546 meV lower. That fits one threefold level which the crystal field has split, with a split-off energy of 536 meV, though the levels' orbitals weren't examined.", "Without the coupling, the conduction edge isn't a threefold level that lies clear of the other bands, so it gets no split-off energy.", "Spins at the valence edge: the band's two branches lie within 1 meV of each other. Near Γ they part by 2αk, with a linear coefficient α of 0.14 eV Å across [0 0 1] and next to nothing along it. The spins turn the opposite way to k as k goes round the point, in Dresselhaus's pattern. Their component along any one axis makes up at most 50% of their squared length, with each direction of k weighted by its splitting squared. Rashba's pattern makes up 0% of the spins' squared length, with the same weights.", "Spins at the conduction edge: the band's two branches lie within 1 meV of each other. Near Γ they part by 2αk, with a linear coefficient α of 0.51 eV Å across [0 0 1] and next to nothing along it. The spins turn the opposite way to k as k goes round the point, in Dresselhaus's pattern. Their component along any one axis makes up at most 50% of their squared length, with each direction of k weighted by its splitting squared. Rashba's pattern makes up 0% of the spins' squared length, with the same weights."]}, "run_times": {"this_property": ["r²SCAN single point, 2 runs (8 atoms): 9 s (4×4×4 k-mesh) and 17 s (200 k-points) on 4 vCPUs (AMD EPYC).", "r²SCAN single point with band energies, 3 runs (8 atoms, 5×5×5 k-mesh): from 13 s (bands at 3 k-points) to 32 s (bands at 97 k-points) on 4 vCPUs (AMD EPYC), summing to 59 s.", "r²SCAN+SOC single point with band energies (8 atoms, 75 k-points, with a search for the band edges over many further k-points): 38 s on 16 vCPUs (AMD EPYC).", "Together these used 16 vCPU-minutes."]}}